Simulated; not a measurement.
{"material": "amorphous SiO₂/largely crystalline HfO₂ with an oxide layer of 75% B and 25% Pm", "family": "dipole layers between amorphous silica and largely crystalline hafnia", "design": {"dopant": "B", "codopant": "Pm", "share": 25}, "added_cations_1e14_per_cm2": {"B": 5.44, "Pm": 1.81}, "method": "Learned potentials made this structure. NEP89 quenched the two films, and PET-MAD relaxed them, and then, with every mass set to 25 u, melted the middle of the stack at 5000 K, held it at 3200 K for 4.5 ps, cooled it to 1400 K in 9 ps and then to 100 K, and relaxed it. r²SCAN in our DFT code at 500 eV (PAW, Γ point, dipole correction) then relaxed it for up to 12 steps, towards 0.12 eV/Å. Atoms tagged 0 stayed where the potentials put them, and those tagged 2 moved as one body. The undoped stacks' and crystalline oxides' values were calculated beforehand in our DFT code, with the same PAW files. A threshold shift is the vacuum step of a blank, which is the same stack with a layer of HfO₂, less this stack's. The learned potential is poor for open 4f shells, so it melted La in place of Pm, and only the DFT relaxation tells the two apart. There Pm is trivalent, with its 4f electrons held in the core, so their levels are left out of the gap.", "check_against_measurements": "This method missed its check: for six elements, differences between mean shifts were 0.32 V off, where 0.25 was allowed and predicting no change gives 0.44. That supports a large change's direction, and not its size. The other quantities are unchecked. No measured shift was compared for B. No measured shift was compared for Pm.", "limits": "There is no silicon channel, gate metal or fixed charge, and the layer was put at the interface by hand. The potentials have no explicit long-range electrostatics. PET-MAD's energies favour large dipoles more than r²SCAN's do, so it probably exaggerates differences between layers. The slab's free faces can set its gap. The melt's height is fixed by an assumed volume for each oxide, which the added thickness mostly repeats.", "note": "This is one small glass. Its step scatters from glass to glass by 0.6 to 1.2 V, depending on the layer, so only the mean of many is a prediction. A state's shares are as our DFT code divides it among the atoms, and another division would give other shares.", "caution": "Some of these results are doubtful; see the notes after them.", "zero_of_the_shifts": "The blank only adds HfO₂ to HfO₂, which should shift nothing, yet its vacuum step lies 0.26 ± 0.05 V from that of the stack with no layer, for an unknown cause. So the zero of these shifts is unsure by about that much, and those from the blank were mostly more negative than the measured ones.", "threshold_shift_of_all_cells_V": {"mean": -0.311, "standard_error": 0.077, "cells": 128, "mean_from_the_stack_with_no_layer": -0.047}, "r2SCAN": {"vacuum_step_hafnia_less_silica_eV": -3.265, "slab_gap_eV": 1.566, "highest_filled_state_shares": {"Si": 0.04, "O": 0.96, "Hf": 0.0, "Pm": 0.0, "B": 0.0}, "lowest_empty_state_shares": {"Si": 0.0, "O": 0.39, "Hf": 0.61, "Pm": 0.0, "B": 0.0}, "threshold_shift_V": 1.481, "largest_force_left_eV_per_angstrom": 0.188, "dopants": {"B": {"effective_coordination_number": 3.07, "oxygen_bond_angstrom": 1.387, "share_of_its_oxygens_on_Si": 0.35, "share_of_its_oxygens_on_Hf": 0.41}, "Pm": {"effective_coordination_number": 4.79, "oxygen_bond_angstrom": 2.32, "share_of_its_oxygens_on_Si": 0.27, "share_of_its_oxygens_on_Hf": 0.45}}, "Si_O_Si_bridges": 45, "oxygens_on_one_Si": 7, "O_O_bonds": 0}, "structure_from_the_learned_potentials": {"cell_angstrom": [10.5, 10.5, 29.0], "elements": "Si Si Si O O Si O Si O O O O O Si O Si O Si O O O Si O O Si O O O O O Si Si Si O Si Si O Si O O O O Si O Si O O O O O Si Si O O O Si Si O O O Si O O Si O O O O O O O O O O Hf O Hf Hf Hf O O Hf O O O O O O Hf Hf O Hf Hf O O Hf Hf O O Hf Hf Hf O O O Hf O Hf O Hf Hf O O O O O Hf O O Hf O O O O O O O O O O Hf O O O O O Hf O O Hf O O O Hf O Pm O O O O B O B O B O O O Pm B O O B B", "tags": "01111111100001010101110111110010001100111110011111000000000100001001011121112222112112211221212212122121211122121112112211112121121122212122222111111111111111111111", "positions_angstrom": [[6.223, 4.49, 6.603], [7.273, 4.378, 9.487], [8.56, 1.467, 11.72], [2.194, 2.116, 11.232], [9.987, 5.6, 12.164], [0.773, 2.872, 11.322], [0.812, 4.019, 10.125], [10.32, 4.734, 13.476], [2.319, 1.067, 15.829], [4.187, 0.811, 5.952], [7.568, 8.087, 6.054], [6.368, 3.982, 8.131], [7.666, 4.291, 5.855], [3.974, 6.951, 11.429], [9.73, 7.758, 7.535], [3.636, 1.57, 11.689], [4.166, 2.169, 8.146], [0.092, 8.787, 14.328], [9.373, 4.705, 7.789], [8.727, 0.118, 12.611], [1.858, 9.49, 11.28], [2.665, 9.423, 12.684], [4.89, 8.663, 6.407], [1.55, 9.313, 13.871], [9.535, 7.116, 11.795], [7.432, 5.964, 9.564], [8.055, 7.418, 11.346], [6.606, 9.156, 10.495], [3.679, 10.112, 8.246], [10.27, 10.38, 7.263], [7.231, 10.271, 9.544], [9.988, 9.17, 8.276], [6.169, 7.696, 6.863], [6.127, 0.39, 8.428], [6.826, 7.48, 10.091], [5.352, 4.235, 12.033], [9.416, 6.224, 5.505], [9.2, 7.764, 6.0], [10.077, 1.817, 11.206], [4.129, 5.397, 12.085], [3.658, 8.126, 12.566], [9.913, 7.872, 13.204], [1.472, 8.291, 10.252], [8.571, 9.499, 8.954], [10.389, 3.931, 8.802], [2.714, 7.199, 10.356], [7.678, 1.08, 10.427], [8.776, 3.644, 9.684], [0.715, 3.475, 12.853], [9.451, 8.084, 17.706], [9.216, 4.729, 6.159], [3.746, 9.859, 6.626], [6.428, 7.874, 8.486], [5.076, 3.48, 5.997], [2.205, 9.547, 6.085], [0.645, 10.102, 5.929], [0.906, 2.618, 6.26], [0.977, 9.071, 8.897], [0.717, 1.18, 5.457], [6.157, 3.957, 10.668], [3.995, 2.358, 6.526], [5.842, 6.102, 6.564], [2.51, 2.918, 6.134], [4.596, 0.791, 8.909], [4.457, 0.931, 10.491], [0.59, 2.769, 7.88], [10.373, 3.712, 5.583], [0.103, 7.55, 10.665], [10.183, 8.895, 5.234], [5.392, 7.024, 10.755], [4.41, 2.846, 12.379], [7.946, 2.593, 12.69], [9.711, 4.674, 21.944], [6.308, 7.636, 15.431], [9.815, 7.713, 19.755], [1.12, 0.681, 20.161], [0.962, 0.539, 22.237], [6.211, 8.448, 23.334], [2.707, 3.201, 23.336], [6.211, 9.922, 21.944], [2.632, 4.641, 18.962], [2.615, 2.767, 19.67], [6.21, 1.949, 21.751], [2.61, 1.435, 18.185], [1.272, 8.512, 19.666], [4.459, 1.905, 23.709], [0.961, 1.91, 23.709], [4.314, 0.732, 20.152], [4.53, 4.856, 17.983], [9.71, 3.203, 23.336], [2.712, 9.924, 21.95], [9.798, 1.52, 19.597], [6.208, 3.2, 23.335], [6.045, 8.763, 17.967], [0.961, 7.158, 23.709], [9.714, 8.452, 23.338], [6.356, 2.111, 19.576], [2.711, 1.952, 21.75], [7.222, 3.121, 15.045], [4.46, 0.538, 22.235], [4.458, 5.786, 22.229], [7.728, 9.968, 18.332], [6.214, 7.198, 21.747], [6.183, 6.069, 18.109], [7.956, 1.905, 23.707], [4.55, 8.432, 16.475], [9.441, 9.856, 14.721], [9.54, 4.629, 19.222], [7.962, 7.155, 23.702], [0.96, 5.791, 22.233], [5.974, 7.448, 19.536], [0.957, 4.352, 23.762], [8.348, 6.028, 20.054], [4.933, 2.346, 15.254], [0.516, 3.154, 19.43], [4.459, 4.346, 23.757], [2.558, 6.782, 19.479], [0.609, 5.99, 20.076], [9.717, 1.954, 21.752], [2.711, 8.45, 23.336], [6.437, 4.428, 13.243], [0.342, 7.867, 15.68], [7.912, 8.538, 19.785], [5.941, 3.854, 16.816], [7.959, 4.347, 23.758], [7.918, 0.631, 20.136], [9.713, 9.924, 21.949], [3.577, 6.763, 17.678], [3.14, 9.845, 17.38], [6.21, 4.672, 21.944], [2.83, 10.014, 19.472], [3.379, 0.416, 12.835], [4.462, 7.153, 23.702], [2.709, 7.201, 21.749], [9.721, 7.204, 21.75], [3.281, 4.567, 16.254], [7.959, 5.786, 22.231], [3.273, 7.505, 15.254], [2.708, 4.674, 21.947], [7.96, 0.536, 22.236], [4.463, 9.595, 23.761], [7.959, 9.596, 23.761], [0.963, 9.6, 23.766], [2.121, 6.181, 15.985], [7.256, 9.318, 13.919], [7.57, 5.476, 16.021], [0.996, 6.853, 17.61], [0.879, 5.264, 14.614], [8.231, 3.075, 19.426], [6.498, 0.993, 18.031], [2.695, 0.654, 17.01], [9.282, 5.058, 17.403], [8.431, 9.956, 13.745], [8.842, 4.412, 14.091], [6.326, 8.882, 14.806], [4.011, 8.416, 19.688], [9.482, 0.388, 18.054], [4.487, 5.981, 20.096], [2.927, 2.846, 14.626], [7.576, 3.552, 13.664], [4.692, 3.236, 19.3], [5.296, 9.709, 15.185], [5.993, 3.014, 15.68], [0.039, 7.657, 17.018]]}, "structure_after_r2SCAN": {"cell_angstrom": [10.5, 10.5, 29.0], "elements": "Si Si Si O O Si O Si O O O O O Si O Si O Si O O O Si O O Si O O O O O Si Si Si O Si Si O Si O O O O Si O Si O O O O O Si Si O O O Si Si O O O Si O O Si O O O O O O O O O O Hf O Hf Hf Hf O O Hf O O O O O O Hf Hf O Hf Hf O O Hf Hf O O Hf Hf Hf O O O Hf O Hf O Hf Hf O O O O O Hf O O Hf O O O O O O O O O O Hf O O O O O Hf O O Hf O O O Hf O Pm O O O O B O B O B O O O Pm B O O B B", "tags": "01111111100001010101110111110010001100111110011111000000000100001001011121112222112112211221212212122121211122121112112211112121121122212122222111111111111111111111", "positions_angstrom": [[6.223, 4.49, 6.603], [7.292, 4.39, 9.474], [8.418, 1.47, 11.76], [2.118, 2.108, 11.419], [9.794, 5.654, 12.191], [0.659, 2.809, 11.377], [0.767, 3.928, 10.172], [10.123, 4.744, 13.456], [2.112, 1.089, 15.649], [4.187, 0.811, 5.952], [7.568, 8.087, 6.054], [6.368, 3.982, 8.131], [7.666, 4.291, 5.855], [4.078, 6.998, 11.365], [9.73, 7.758, 7.535], [3.633, 1.617, 11.677], [4.166, 2.169, 8.146], [0.226, 8.936, 14.17], [9.373, 4.705, 7.789], [8.158, 0.215, 12.779], [1.924, 9.506, 11.244], [2.795, 9.46, 12.607], [4.89, 8.663, 6.407], [1.745, 9.33, 13.837], [9.636, 7.186, 11.706], [7.508, 5.968, 9.564], [8.219, 7.598, 11.177], [6.556, 9.172, 10.476], [3.679, 10.112, 8.246], [10.27, 10.38, 7.263], [7.22, 10.266, 9.532], [9.988, 9.17, 8.276], [6.169, 7.696, 6.863], [6.127, 0.39, 8.428], [6.898, 7.502, 10.056], [5.307, 4.31, 11.987], [9.416, 6.224, 5.505], [9.2, 7.764, 6.0], [10.007, 1.685, 11.365], [4.082, 5.448, 12.024], [3.807, 8.196, 12.481], [10.041, 8.049, 13.04], [1.585, 8.3, 10.198], [8.571, 9.499, 8.954], [10.389, 3.931, 8.802], [2.901, 7.304, 10.235], [7.655, 1.077, 10.411], [8.783, 3.624, 9.682], [0.542, 3.495, 12.873], [9.281, 8.1, 17.466], [9.216, 4.729, 6.159], [3.746, 9.859, 6.626], [6.428, 7.874, 8.486], [5.076, 3.48, 5.997], [2.205, 9.547, 6.085], [0.645, 10.102, 5.929], [0.906, 2.618, 6.26], [0.977, 9.071, 8.897], [0.717, 1.18, 5.457], [6.157, 4.002, 10.666], [3.995, 2.358, 6.526], [5.842, 6.102, 6.564], [2.51, 2.918, 6.134], [4.596, 0.791, 8.909], [4.414, 0.964, 10.477], [0.59, 2.769, 7.88], [10.373, 3.712, 5.583], [0.343, 7.384, 10.66], [10.183, 8.895, 5.234], [5.56, 6.954, 10.843], [4.372, 2.919, 12.336], [7.865, 2.737, 12.569], [9.372, 4.538, 21.698], [6.2, 7.43, 15.326], [9.572, 7.566, 19.477], [0.766, 0.553, 19.921], [0.623, 0.403, 21.99], [5.872, 8.311, 23.087], [2.368, 3.064, 23.09], [5.872, 9.785, 21.698], [2.301, 4.539, 18.684], [2.224, 2.699, 19.429], [5.871, 1.812, 21.505], [2.307, 1.303, 18.013], [0.958, 8.402, 19.48], [4.12, 1.768, 23.463], [0.622, 1.773, 23.463], [4.064, 0.539, 19.921], [4.266, 4.692, 17.771], [9.371, 3.066, 23.09], [2.373, 9.788, 21.704], [9.452, 1.399, 19.339], [5.868, 3.063, 23.089], [5.764, 8.586, 17.785], [0.622, 7.021, 23.463], [9.375, 8.315, 23.092], [5.976, 1.904, 19.302], [2.372, 1.815, 21.504], [7.054, 3.008, 14.938], [4.121, 0.401, 21.989], [4.119, 5.649, 21.983], [7.457, 9.81, 18.068], [5.875, 7.061, 21.501], [5.924, 5.889, 17.884], [7.617, 1.768, 23.461], [4.363, 8.363, 16.214], [9.764, 10.204, 14.428], [9.129, 4.497, 19.05], [7.622, 7.018, 23.456], [0.621, 5.654, 21.987], [5.748, 7.246, 19.302], [0.618, 4.215, 23.516], [7.883, 5.855, 19.884], [4.774, 2.167, 15.102], [0.154, 3.046, 19.182], [4.12, 4.209, 23.511], [2.271, 6.671, 19.218], [0.26, 5.846, 19.834], [9.378, 1.817, 21.506], [2.372, 8.313, 23.09], [6.332, 4.497, 13.263], [0.314, 8.009, 15.537], [7.671, 8.37, 19.519], [5.721, 3.668, 16.694], [7.62, 4.21, 23.512], [7.59, 0.459, 19.885], [9.374, 9.788, 21.703], [3.366, 6.629, 17.456], [2.922, 9.774, 17.124], [5.871, 4.535, 21.698], [2.535, 9.892, 19.233], [3.47, 0.456, 12.824], [4.123, 7.016, 23.456], [2.37, 7.064, 21.503], [9.382, 7.067, 21.504], [3.099, 4.439, 16.006], [7.62, 5.65, 21.985], [3.176, 7.351, 15.018], [2.368, 4.537, 21.701], [7.621, 0.399, 21.99], [4.124, 9.458, 23.514], [7.62, 9.46, 23.515], [0.624, 9.463, 23.52], [1.977, 6.111, 15.828], [7.678, 9.158, 14.543], [7.228, 5.313, 15.859], [0.792, 6.821, 17.422], [0.643, 5.309, 14.582], [7.863, 2.904, 19.177], [6.164, 0.791, 17.774], [2.456, 0.586, 16.802], [8.922, 5.12, 17.304], [8.484, 10.065, 13.89], [8.67, 4.419, 14.119], [6.417, 8.715, 14.837], [3.67, 8.274, 19.44], [9.145, 0.328, 17.775], [4.184, 5.831, 19.86], [2.826, 2.75, 14.427], [7.458, 3.571, 13.611], [4.324, 3.07, 19.088], [5.333, 9.549, 14.988], [5.813, 2.846, 15.539], [-0.1, 7.699, 16.805]]}, "notes_on_the_results": {"known_limit": "Where our DFT code holds a lanthanide's 4f shell in the core, it uses pslibrary's PAW files with an added f projector. That projector was set by agreement with VASP, so a repeat in VASP isn't wholly independent. "}, "run_times": ["melt and quench of 2 cells with the learned potential PET-MAD, 64 runs (164 atoms): 3,337 to 7,454 s each on 4 vCPUs (AMD EPYC).", "r²SCAN relaxation in our DFT code, 128 runs (164 atoms): 127 to 736 s each on 16 vCPUs (AMD EPYC, Intel Xeon).", "HSE06 single point in our DFT code, 4 runs (164 atoms): 388 to 731 s each on 16 vCPUs (AMD EPYC, Intel Xeon)."]}